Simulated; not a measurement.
{"material": "Ti₂Pd on AlSb(110)", "family": "metallic compounds on III–V and II–VI semiconductors", "design": {"semiconductor": "AlSb", "face": "(110)", "contact": "Ti2Pd"}, "name": "Ti₂Pd on AlSb(110)", "semiconductor": "AlSb", "semiconductor_face": "(110)", "contact": "Ti2Pd", "contact_structure": "relaxed from COD 1522585", "contact_space_group": "I4/mmm", "spin": "none, so any magnetic order is left out", "terminating_element": null, "segregated_element": null, "method": "Periodic cells of alternating semiconductor and contact, each with two interfaces and its own orientation of the contact, which takes the strain. The learned potential PET-MAD chose each cell's endings and arrangement. Our DFT code then relaxed all but the semiconductor's middle in r²SCAN (PAW, 480 eV). A barrier joins r²SCAN's Fermi level to the bulk's HSE06 band edges through the electrostatic potential in that middle, with spin–orbit coupling in the valence edge. It and the interface energy are means of the cell's two interfaces. The interface energy is against the bulk semiconductor and the strained contact, whose strain energy is the learned potential's, at the chemical potentials given, which are in the middle of any range that is left free, and against the pure element for any added atoms. That with no reservoir has each cell at the potentials that favour it least, of those that the two crystals allow. A relaxation has settled once its forces are under 0.12 eV/Å and the next step promises under 0.03 eV, or once they are under 0.35 eV/Å and two steps have gained under 0.03 eV.", "check_against_measurements": {"summary": "This method failed its comparison with measurements on such contacts. Against 47 published barriers of cleanly laid contacts on III–V crystals, nearly all pure metals and two on an antimony-covered face, it was 0.30 eV off (root mean square), and 0.19 eV too low on average. The difference between two contacts on one crystal was 0.22 eV off, which is worse than the 0.17 eV of predicting none, though the difference between two semiconductors under one metal did beat that. These compounds, the ordered alloys and interface energies are unchecked. So these values are this method's, and aren't known to be a real contact's.", "properties": {}}, "notes": ["every interface is clean and at 0 K; the search lets the outer 3 to 4 Å of each crystal mix, which for a reactive metal can take up most or all of the contact, as that may be only 11 Å thick", "the search is short and can miss the lowest arrangement, and the barriers have no image lowering or band bending", "the k-mesh is shifted to leave out the zone's centre, so states at a band's very edge aren't sampled; a negative barrier means that the Fermi level lies in the band, and its size is rough", "VASP supplied the band edges' small steps from the k-mesh to the true extrema, and the spin–orbit shift"], "caution": "Some of these results are doubtful; see the notes after them.", "electron_barrier_eV": 0.81, "hole_barrier_eV": 0.76, "hse06_band_gap_eV": 1.57, "interface_energy_J_per_m2": 0.38, "interface_energy_with_no_reservoir_J_per_m2": 0.92, "values_are": "means over the cells", "cells_without_a_result": 0, "barrier_standard_error_eV": 0.1, "barrier_standard_error_is": "from these cells' scatter", "chemical_potentials_against_the_elements_eV": {"Al": -0.27, "Sb": -0.27, "Ti": -0.35, "Pd": -0.7}, "cells": [{"contact_face": "(001)", "contact_strains_percent": [5.7, -0.4], "area_angstrom2": 81.0, "formula": "Al42Pd32Sb39Ti49", "electron_barrier_eV": 0.96, "hole_barrier_eV": 0.62, "interface_energy_J_per_m2": 0.3, "k_mesh": [4, 2, 1], "largest_force_eV_per_angstrom": 0.038, "relaxation_settled": true, "thickest_mixed_layer_angstrom": 0.5, "contact_atoms": 81, "contact_atoms_over_3.6_angstrom_from_the_semiconductors": 49, "structure_from_the_learned_potential": {"lattice_angstrom": [[0.0, 6.18, 0.0], [-13.11, 0.0, 0.0], [6.473, -1.409, 43.931]], "species": ["Ti", "Ti", "Ti", "Ti", "Ti", "Ti", "Ti", "Ti", "Ti", "Ti", "Ti", "Ti", "Ti", "Ti", "Ti", "Ti", "Pd", "Pd", "Pd", "Pd", "Pd", "Pd", "Pd", "Pd", "Al", "Al", "Al", "Al", "Sb", "Sb", "Sb", "Ti", "Al", "Sb", "Al", "Sb", "Sb", "Al", "Sb", "Al", "Sb", "Al", "Al", "Sb", "Al", "Al", "Al", "Sb", "Sb", "Sb", "Al", "Al", "Al", "Sb", "Sb", "Sb", "Al", "Al", "Al", "Sb", "Sb", "Sb", "Al", "Al", "Al", "Sb", "Sb", "Sb", "Al", "Al", "Al", "Sb", "Sb", "Sb", "Al", "Al", "Al", "Sb", "Sb", "Sb", "Al", "Sb", "Sb", "Al", "Al", "Sb", "Al", "Sb", "Al", "Sb", "Al", "Sb", "Sb", "Sb", "Al", "Al", "Sb", "Al", "Sb", "Sb", "Sb", "Al", "Al", "Al", "Al", "Al", "Pd", "Pd", "Pd", "Pd", "Pd", "Pd", "Pd", "Pd", "Ti", "Ti", "Ti", "Ti", "Ti", "Ti", "Ti", "Ti", "Ti", "Ti", "Ti", "Ti", "Ti", "Ti", "Ti", "Ti", "Pd", "Pd", "Pd", "Pd", "Pd", "Pd", "Pd", "Pd", "Ti", "Ti", "Ti", "Ti", "Ti", "Ti", "Ti", "Ti", "Ti", "Ti", "Ti", "Ti", "Ti", "Ti", "Ti", "Ti", "Pd", "Pd", "Pd", "Pd", "Pd", "Pd", "Pd", "Pd"], "cartesian_positions_angstrom": [[-0.528, 3.316, -16.94], [-0.515, 0.242, -16.939], [-10.33, 3.325, -16.925], [-10.344, 0.247, -16.923], [-3.79, 3.311, -16.903], [-3.804, 0.243, -16.898], [-7.071, 3.32, -16.89], [-7.054, 0.25, -16.882], [-11.975, 1.802, -15.281], [-8.711, 4.914, -15.265], [-12.012, 4.839, -15.276], [-2.138, 4.892, -15.253], [-2.136, 1.76, -15.246], [-5.408, 4.837, -15.235], [-8.724, 1.766, -15.21], [-5.437, 1.803, -15.204], [-3.779, 0.118, -13.735], [-0.376, 0.181, -13.721], [-10.289, 3.414, -13.709], [-0.6, 3.377, -13.676], [-7.238, 3.445, -13.648], [-10.54, 0.178, -13.653], [-3.592, 3.4, -13.643], [-6.983, 0.124, -13.626], [-5.355, 4.795, -12.368], [-12.053, 4.786, -12.337], [-8.785, 5.024, -12.319], [-11.963, 1.851, -12.312], [-5.517, 1.84, -12.134], [-8.847, 1.719, -12.06], [-2.029, 1.634, -12.044], [-2.114, 4.868, -11.905], [-11.023, 2.868, -10.034], [-4.303, 4.727, -9.822], [-6.501, 3.057, -9.833], [-0.003, 4.736, -9.813], [-8.796, 4.479, -9.728], [-2.136, 3.073, -9.724], [-10.917, 1.558, -7.674], [-8.77, 6.166, -7.662], [-6.566, 1.512, -7.657], [-4.384, 0.032, -7.612], [-13.066, 0.036, -7.606], [-2.174, 1.515, -7.605], [-10.925, 3.09, -5.463], [-6.555, 3.09, -5.463], [-2.185, 3.09, -5.463], [-13.11, 4.635, -5.463], [-8.74, 4.635, -5.463], [-4.37, 4.635, -5.463], [-8.74, 0.0, -3.278], [-4.37, 0.0, -3.278], [-13.11, 0.0, -3.278], [-10.925, 1.545, -3.278], [-6.555, 1.545, -3.278], [-2.185, 1.545, -3.278], [-6.555, 3.09, -1.092], [-2.185, 3.09, -1.092], [-10.925, 3.09, -1.092], [-8.74, 4.635, -1.092], [-4.37, 4.635, -1.092], [0.0, 4.635, -1.092], [-4.37, 0.0, 1.092], [-13.11, 0.0, 1.092], [-8.74, 0.0, 1.092], [-6.555, 1.545, 1.092], [-2.185, 1.545, 1.092], [-10.925, 1.545, 1.092], [-2.185, 3.09, 3.278], [-10.925, 3.09, 3.278], [-6.555, 3.09, 3.278], [-4.37, 4.635, 3.278], [0.0, 4.635, 3.278], [-8.74, 4.635, 3.278], [-13.11, 0.0, 5.463], [-8.74, 0.0, 5.463], [-4.37, 0.0, 5.463], [-2.185, 1.545, 5.463], [-10.925, 1.545, 5.463], [-6.555, 1.545, 5.463], [-6.568, 3.104, 7.628], [-4.375, 4.622, 7.64], [-13.104, 4.631, 7.648], [-10.928, 3.095, 7.638], [-2.18, 3.086, 7.654], [-8.748, 4.643, 7.672], [-4.384, 0.017, 9.79], [-6.574, 1.537, 9.805], [-13.082, 6.183, 9.823], [-2.177, 1.47, 9.811], [-8.767, 0.05, 9.833], [-10.925, 1.578, 9.845], [-4.344, 4.584, 11.888], [-13.115, 4.567, 11.925], [-6.609, 3.121, 11.939], [-2.182, 2.957, 11.998], [-8.757, 4.775, 12.072], [-10.904, 2.985, 12.142], [-0.524, 1.844, 14.262], [-3.778, 1.957, 14.281], [-7.231, 1.83, 14.293], [-10.446, 1.977, 14.484], [-0.498, 5.136, 14.494], [-3.888, 4.936, 14.492], [-10.346, 4.908, 14.502], [-7.306, 5.118, 14.521], [-2.315, 0.263, 15.814], [-5.682, 3.58, 15.819], [-5.443, 0.272, 15.817], [-2.065, 3.586, 15.834], [-11.864, 0.304, 15.836], [-12.095, 3.533, 15.893], [-8.972, 0.36, 15.931], [-8.759, 3.486, 15.937], [-3.871, 1.946, 17.368], [-0.572, 1.896, 17.395], [-3.878, 4.977, 17.41], [-7.147, 1.893, 17.433], [-0.578, 5.045, 17.451], [-7.153, 5.036, 17.459], [-10.421, 4.984, 17.477], [-10.446, 1.95, 17.491], [-2.247, 0.387, 19.059], [-2.229, 3.456, 19.064], [-5.488, 0.385, 19.075], [-5.504, 3.454, 19.081], [-12.077, 0.386, 19.122], [-8.78, 0.385, 19.126], [-8.766, 3.459, 19.127], [-12.09, 3.463, 19.124], [-0.622, 5.023, 20.661], [-10.428, 5.009, 20.677], [-7.124, 5.021, 20.667], [-3.86, 5.007, 20.647], [-0.623, 1.918, 20.667], [-10.431, 1.929, 20.681], [-7.122, 1.916, 20.672], [-3.858, 1.928, 20.654], [-12.073, 0.374, 22.226], [-8.788, 0.373, 22.227], [-5.496, 0.373, 22.222], [-2.238, 0.373, 22.226], [-12.077, 3.466, 22.224], [-8.784, 3.465, 22.226], [-5.5, 3.465, 22.222], [-2.234, 3.467, 22.224], [-0.592, 5.009, 23.894], [-10.436, 5.008, 23.89], [-7.145, 5.009, 23.886], [-3.866, 5.008, 23.892], [-0.596, 1.921, 23.892], [-10.433, 1.921, 23.889], [-7.148, 1.919, 23.885], [-3.862, 1.922, 23.89], [-2.215, 3.478, 25.464], [-12.07, 3.461, 25.471], [-8.804, 3.472, 25.452], [-5.506, 3.461, 25.448], [-2.216, 0.373, 25.459], [-12.072, 0.379, 25.463], [-8.805, 0.368, 25.446], [-5.501, 0.382, 25.443]]}, "structure_relaxed_in_r2scan": {"lattice_angstrom": [[0.0, 6.18, 0.0], [-13.11, 0.0, 0.0], [6.457, -1.418, 44.094]], "species": ["Ti", "Ti", "Ti", "Ti", "Ti", "Ti", "Ti", "Ti", "Ti", "Ti", "Ti", "Ti", "Ti", "Ti", "Ti", "Ti", "Pd", "Pd", "Pd", "Pd", "Pd", "Pd", "Pd", "Pd", "Al", "Al", "Al", "Al", "Sb", "Sb", "Sb", "Ti", "Al", "Sb", "Al", "Sb", "Sb", "Al", "Sb", "Al", "Sb", "Al", "Al", "Sb", "Al", "Al", "Al", "Sb", "Sb", "Sb", "Al", "Al", "Al", "Sb", "Sb", "Sb", "Al", "Al", "Al", "Sb", "Sb", "Sb", "Al", "Al", "Al", "Sb", "Sb", "Sb", "Al", "Al", "Al", "Sb", "Sb", "Sb", "Al", "Al", "Al", "Sb", "Sb", "Sb", "Al", "Sb", "Sb", "Al", "Al", "Sb", "Al", "Sb", "Al", "Sb", "Al", "Sb", "Sb", "Sb", "Al", "Al", "Sb", "Al", "Sb", "Sb", "Sb", "Al", "Al", "Al", "Al", "Al", "Pd", "Pd", "Pd", "Pd", "Pd", "Pd", "Pd", "Pd", "Ti", "Ti", "Ti", "Ti", "Ti", "Ti", "Ti", "Ti", "Ti", "Ti", "Ti", "Ti", "Ti", "Ti", "Ti", "Ti", "Pd", "Pd", "Pd", "Pd", "Pd", "Pd", "Pd", "Pd", "Ti", "Ti", "Ti", "Ti", "Ti", "Ti", "Ti", "Ti", "Ti", "Ti", "Ti", "Ti", "Ti", "Ti", "Ti", "Ti", "Pd", "Pd", "Pd", "Pd", "Pd", "Pd", "Pd", "Pd"], "cartesian_positions_angstrom": [[-0.522, 3.326, -16.97], [-0.497, 0.252, -16.965], [-10.315, 3.338, -16.958], [-10.329, 0.256, -16.947], [-3.777, 3.318, -16.939], [-3.799, 0.253, -16.941], [-7.055, 3.326, -16.913], [-7.038, 0.262, -16.909], [-11.971, 1.824, -15.312], [-8.695, 4.906, -15.285], [-11.978, 4.854, -15.314], [-2.138, 4.895, -15.314], [-2.138, 1.769, -15.275], [-5.399, 4.852, -15.261], [-8.704, 1.78, -15.226], [-5.413, 1.819, -15.208], [-3.732, 0.114, -13.781], [-0.367, 0.21, -13.796], [-10.308, 3.408, -13.734], [-0.577, 3.4, -13.723], [-7.205, 3.451, -13.68], [-10.507, 0.217, -13.704], [-3.579, 3.42, -13.673], [-7.02, 0.158, -13.68], [-5.358, 4.83, -12.393], [-12.041, 4.844, -12.372], [-8.789, 5.012, -12.325], [-11.965, 1.842, -12.292], [-5.477, 1.822, -12.128], [-8.769, 1.717, -12.051], [-1.985, 1.672, -12.043], [-2.107, 4.9, -11.908], [-11.075, 2.858, -10.003], [-4.314, 4.707, -9.854], [-6.539, 3.04, -9.87], [-0.008, 4.753, -9.844], [-8.835, 4.465, -9.724], [-2.13, 3.056, -9.705], [-10.926, 1.551, -7.651], [-8.767, 6.164, -7.669], [-6.567, 1.523, -7.664], [-4.391, 0.019, -7.631], [-13.074, 0.028, -7.609], [-2.181, 1.508, -7.591], [-10.925, 3.09, -5.463], [-6.555, 3.09, -5.463], [-2.185, 3.09, -5.463], [-13.11, 4.635, -5.463], [-8.74, 4.635, -5.463], [-4.37, 4.635, -5.463], [-8.74, 0.0, -3.278], [-4.37, 0.0, -3.278], [-13.11, 0.0, -3.278], [-10.925, 1.545, -3.278], [-6.555, 1.545, -3.278], [-2.185, 1.545, -3.278], [-6.555, 3.09, -1.092], [-2.185, 3.09, -1.092], [-10.925, 3.09, -1.092], [-8.74, 4.635, -1.092], [-4.37, 4.635, -1.092], [0.0, 4.635, -1.092], [-4.37, 0.0, 1.092], [-13.11, 0.0, 1.092], [-8.74, 0.0, 1.092], [-6.555, 1.545, 1.092], [-2.185, 1.545, 1.092], [-10.925, 1.545, 1.092], [-2.185, 3.09, 3.278], [-10.925, 3.09, 3.278], [-6.555, 3.09, 3.278], [-4.37, 4.635, 3.278], [0.0, 4.635, 3.278], [-8.74, 4.635, 3.278], [-13.11, 0.0, 5.463], [-8.74, 0.0, 5.463], [-4.37, 0.0, 5.463], [-2.185, 1.545, 5.463], [-10.925, 1.545, 5.463], [-6.555, 1.545, 5.463], [-6.555, 3.101, 7.635], [-4.371, 4.632, 7.636], [-13.095, 4.632, 7.633], [-10.914, 3.101, 7.63], [-2.174, 3.096, 7.65], [-8.734, 4.645, 7.66], [-4.365, 0.02, 9.796], [-6.554, 1.557, 9.818], [-13.07, 6.178, 9.81], [-2.158, 1.475, 9.781], [-8.747, 0.061, 9.815], [-10.916, 1.578, 9.809], [-4.309, 4.579, 11.889], [-13.091, 4.55, 11.908], [-6.601, 3.138, 11.965], [-2.152, 2.947, 11.978], [-8.767, 4.801, 12.083], [-10.873, 2.947, 12.119], [-0.568, 1.852, 14.232], [-3.806, 1.875, 14.245], [-7.285, 1.872, 14.288], [-10.414, 1.923, 14.449], [-0.493, 5.064, 14.497], [-3.906, 5.029, 14.493], [-10.338, 4.976, 14.539], [-7.328, 5.048, 14.553], [-2.227, 0.269, 15.841], [-5.574, 3.552, 15.84], [-5.563, 0.277, 15.851], [-2.197, 3.564, 15.844], [-11.914, 0.327, 15.889], [-12.007, 3.51, 15.916], [-8.945, 0.371, 16.014], [-8.855, 3.48, 15.996], [-3.875, 1.926, 17.366], [-0.601, 1.915, 17.396], [-3.892, 4.996, 17.417], [-7.141, 1.919, 17.441], [-0.602, 5.005, 17.448], [-7.148, 5.008, 17.481], [-10.44, 4.999, 17.523], [-10.457, 1.941, 17.533], [-2.248, 0.383, 19.08], [-2.249, 3.452, 19.086], [-5.497, 0.385, 19.096], [-5.498, 3.449, 19.101], [-12.106, 0.382, 19.132], [-8.777, 0.38, 19.151], [-8.768, 3.459, 19.16], [-12.114, 3.458, 19.141], [-0.63, 5.012, 20.715], [-10.458, 5.007, 20.716], [-7.11, 5.011, 20.718], [-3.872, 5.011, 20.701], [-0.633, 1.914, 20.718], [-10.448, 1.92, 20.732], [-7.12, 1.913, 20.723], [-3.867, 1.915, 20.714], [-12.082, 0.376, 22.314], [-8.8, 0.37, 22.303], [-5.5, 0.373, 22.312], [-2.241, 0.37, 22.312], [-12.085, 3.461, 22.31], [-8.796, 3.464, 22.303], [-5.5, 3.462, 22.309], [-2.244, 3.466, 22.308], [-0.604, 5.007, 23.961], [-10.443, 5.005, 23.961], [-7.15, 5.009, 23.951], [-3.87, 5.007, 23.966], [-0.609, 1.918, 23.961], [-10.435, 1.922, 23.957], [-7.154, 1.917, 23.947], [-3.866, 1.919, 23.965], [-2.212, 3.472, 25.562], [-12.084, 3.455, 25.559], [-8.797, 3.471, 25.543], [-5.52, 3.458, 25.547], [-2.218, 0.366, 25.557], [-12.078, 0.376, 25.551], [-8.804, 0.364, 25.536], [-5.52, 0.38, 25.542]]}}, {"contact_face": "(001)", "contact_strains_percent": [-0.4, -6.1], "area_angstrom2": 54.0, "formula": "Al30Pd26Sb28Ti36", "electron_barrier_eV": 0.87, "hole_barrier_eV": 0.7, "interface_energy_J_per_m2": 0.35, "k_mesh": [4, 4, 1], "largest_force_eV_per_angstrom": 0.076, "relaxation_settled": true, "thickest_mixed_layer_angstrom": 0.7, "contact_atoms": 62, "contact_atoms_over_3.6_angstrom_from_the_semiconductors": 40, "structure_from_the_learned_potential": {"lattice_angstrom": [[0.0, 6.18, 0.0], [-8.74, 0.0, 0.0], [3.614, 1.53, 47.973]], "species": ["Ti", "Ti", "Ti", "Ti", "Ti", "Ti", "Pd", "Pd", "Pd", "Pd", "Pd", "Pd", "Al", "Al", "Al", "Sb", "Sb", "Pd", "Al", "Sb", "Al", "Sb", "Al", "Sb", "Sb", "Al", "Sb", "Al", "Al", "Sb", "Al", "Al", "Sb", "Sb", "Al", "Al", "Sb", "Sb", "Al", "Al", "Sb", "Sb", "Al", "Al", "Sb", "Sb", "Al", "Al", "Sb", "Sb", "Al", "Al", "Sb", "Sb", "Sb", "Al", "Al", "Sb", "Al", "Sb", "Al", "Sb", "Sb", "Al", "Sb", "Al", "Pd", "Sb", "Sb", "Al", "Al", "Al", "Pd", "Pd", "Pd", "Pd", "Pd", "Pd", "Ti", "Ti", "Ti", "Ti", "Ti", "Ti", "Ti", "Ti", "Ti", "Ti", "Ti", "Ti", "Pd", "Pd", "Pd", "Pd", "Pd", "Pd", "Ti", "Ti", "Ti", "Ti", "Ti", "Ti", "Ti", "Ti", "Ti", "Ti", "Ti", "Ti", "Pd", "Pd", "Pd", "Pd", "Pd", "Pd", "Ti", "Ti", "Ti", "Ti", "Ti", "Ti"], "cartesian_positions_angstrom": [[-0.19, 4.862, -17.829], [-3.142, 1.734, -17.72], [-3.149, 4.851, -17.738], [-6.053, 1.732, -17.703], [-0.181, 1.709, -17.728], [-6.032, 4.847, -17.692], [-1.67, 3.314, -16.156], [-7.54, 3.308, -16.082], [-1.646, 0.158, -16.054], [-7.518, 0.112, -15.933], [-4.586, 0.309, -15.898], [-4.553, 3.214, -15.838], [-2.895, 1.776, -14.581], [-6.23, 1.797, -14.561], [-3.115, 4.892, -14.536], [-5.898, 4.799, -14.13], [-0.359, 4.608, -14.113], [-0.207, 1.77, -13.969], [-4.234, 5.974, -12.124], [-2.218, 1.617, -11.979], [-0.012, 0.058, -11.962], [-6.47, 1.461, -11.937], [-6.544, 3.117, -9.834], [-0.002, 4.625, -9.827], [-4.369, 4.637, -9.814], [-2.199, 3.132, -9.777], [-6.554, 1.556, -7.659], [-8.727, 6.176, -7.638], [-4.376, 6.194, -7.634], [-2.174, 1.53, -7.645], [-2.185, 3.09, -5.463], [-6.555, 3.09, -5.463], [-4.37, 4.635, -5.463], [0.0, 4.635, -5.463], [0.0, 0.0, -3.278], [-4.37, 0.0, -3.278], [-2.185, 1.545, -3.278], [-6.555, 1.545, -3.278], [-6.555, 3.09, -1.092], [-2.185, 3.09, -1.092], [0.0, 4.635, -1.092], [-4.37, 4.635, -1.092], [-4.37, 0.0, 1.092], [0.0, 0.0, 1.092], [-6.555, 1.545, 1.092], [-2.185, 1.545, 1.092], [-2.185, 3.09, 3.278], [-6.555, 3.09, 3.278], [-4.37, 4.635, 3.278], [0.0, 4.635, 3.278], [0.0, 0.0, 5.463], [-4.37, 0.0, 5.463], [-2.185, 1.545, 5.463], [-6.555, 1.545, 5.463], [0.006, 4.619, 7.644], [-2.197, 3.102, 7.633], [-6.547, 3.085, 7.635], [-4.376, 4.646, 7.66], [-0.024, 0.042, 9.774], [-2.194, 1.542, 9.812], [-4.37, 0.022, 9.836], [-6.566, 1.533, 9.825], [-4.296, 4.54, 11.935], [-6.583, 3.147, 11.956], [-0.049, 4.698, 11.971], [-2.064, 2.872, 12.124], [-6.784, 4.847, 13.97], [-6.94, 1.505, 14.102], [-3.746, 1.703, 14.128], [-0.959, 1.799, 14.522], [-4.08, 4.877, 14.563], [-0.74, 4.855, 14.572], [-2.396, 0.114, 15.826], [-2.43, 3.39, 15.893], [-5.363, 3.192, 15.945], [-5.385, 0.216, 16.087], [-8.229, 3.24, 16.052], [-8.254, 0.219, 16.146], [-3.871, 1.743, 17.7], [-3.894, 4.814, 17.702], [-6.769, 4.791, 17.725], [-0.993, 1.748, 17.732], [-0.985, 4.816, 17.711], [-6.78, 1.758, 17.833], [-5.312, 0.174, 19.566], [-2.439, 0.18, 19.579], [-8.268, 0.172, 19.552], [-5.308, 3.294, 19.6], [-2.438, 3.292, 19.588], [-8.27, 3.297, 19.58], [-6.798, 4.835, 21.313], [-3.878, 4.832, 21.386], [-0.971, 4.832, 21.358], [-6.798, 1.725, 21.235], [-3.877, 1.73, 21.344], [-0.972, 1.73, 21.31], [-5.36, 0.205, 23.05], [-2.419, 0.201, 23.082], [-8.239, 0.206, 23.055], [-5.36, 3.262, 23.059], [-2.42, 3.265, 23.081], [-8.237, 3.261, 23.058], [-6.793, 4.833, 24.907], [-3.903, 4.831, 24.882], [-0.95, 4.828, 24.886], [-6.792, 1.725, 24.944], [-3.901, 1.726, 24.912], [-0.952, 1.729, 24.919], [-8.255, 3.299, 26.65], [-5.338, 3.302, 26.654], [-2.426, 3.299, 26.582], [-8.254, 0.169, 26.678], [-5.338, 0.164, 26.713], [-2.424, 0.168, 26.601], [-6.803, 4.806, 28.427], [-3.853, 4.808, 28.404], [-0.992, 4.816, 28.401], [-6.804, 1.744, 28.388], [-3.849, 1.739, 28.36], [-0.99, 1.737, 28.381]]}, "structure_relaxed_in_r2scan": {"lattice_angstrom": [[0.0, 6.18, 0.0], [-8.74, 0.0, 0.0], [3.61, 1.536, 47.953]], "species": ["Ti", "Ti", "Ti", "Ti", "Ti", "Ti", "Pd", "Pd", "Pd", "Pd", "Pd", "Pd", "Al", "Al", "Al", "Sb", "Sb", "Pd", "Al", "Sb", "Al", "Sb", "Al", "Sb", "Sb", "Al", "Sb", "Al", "Al", "Sb", "Al", "Al", "Sb", "Sb", "Al", "Al", "Sb", "Sb", "Al", "Al", "Sb", "Sb", "Al", "Al", "Sb", "Sb", "Al", "Al", "Sb", "Sb", "Al", "Al", "Sb", "Sb", "Sb", "Al", "Al", "Sb", "Al", "Sb", "Al", "Sb", "Sb", "Al", "Sb", "Al", "Pd", "Sb", "Sb", "Al", "Al", "Al", "Pd", "Pd", "Pd", "Pd", "Pd", "Pd", "Ti", "Ti", "Ti", "Ti", "Ti", "Ti", "Ti", "Ti", "Ti", "Ti", "Ti", "Ti", "Pd", "Pd", "Pd", "Pd", "Pd", "Pd", "Ti", "Ti", "Ti", "Ti", "Ti", "Ti", "Ti", "Ti", "Ti", "Ti", "Ti", "Ti", "Pd", "Pd", "Pd", "Pd", "Pd", "Pd", "Ti", "Ti", "Ti", "Ti", "Ti", "Ti"], "cartesian_positions_angstrom": [[-0.188, 4.853, -17.817], [-3.132, 1.727, -17.702], [-3.138, 4.85, -17.731], [-6.04, 1.725, -17.691], [-0.197, 1.718, -17.746], [-6.033, 4.847, -17.654], [-1.647, 3.33, -16.168], [-7.564, 3.31, -16.103], [-1.629, 0.138, -16.069], [-7.531, 0.125, -15.96], [-4.581, 0.305, -15.941], [-4.531, 3.205, -15.89], [-2.885, 1.781, -14.615], [-6.21, 1.799, -14.582], [-3.127, 4.869, -14.514], [-5.911, 4.763, -14.146], [-0.397, 4.616, -14.081], [-0.184, 1.761, -13.946], [-4.243, 5.956, -12.137], [-2.238, 1.623, -12.001], [-0.021, 0.069, -11.94], [-6.464, 1.461, -11.939], [-6.549, 3.122, -9.844], [-0.009, 4.64, -9.816], [-4.37, 4.64, -9.814], [-2.2, 3.13, -9.786], [-6.559, 1.563, -7.66], [-8.73, 6.184, -7.635], [-4.379, 6.196, -7.643], [-2.179, 1.536, -7.644], [-2.185, 3.09, -5.463], [-6.555, 3.09, -5.463], [-4.37, 4.635, -5.463], [0.0, 4.635, -5.463], [0.0, 0.0, -3.278], [-4.37, 0.0, -3.278], [-2.185, 1.545, -3.278], [-6.555, 1.545, -3.278], [-6.555, 3.09, -1.092], [-2.185, 3.09, -1.092], [0.0, 4.635, -1.092], [-4.37, 4.635, -1.092], [-4.37, 0.0, 1.092], [0.0, 0.0, 1.092], [-6.555, 1.545, 1.092], [-2.185, 1.545, 1.092], [-2.185, 3.09, 3.278], [-6.555, 3.09, 3.278], [-4.37, 4.635, 3.278], [0.0, 4.635, 3.278], [0.0, 0.0, 5.463], [-4.37, 0.0, 5.463], [-2.185, 1.545, 5.463], [-6.555, 1.545, 5.463], [0.0, 4.625, 7.645], [-2.199, 3.105, 7.644], [-6.55, 3.093, 7.636], [-4.38, 4.652, 7.66], [-0.025, 0.038, 9.787], [-2.195, 1.548, 9.815], [-4.373, 0.029, 9.846], [-6.573, 1.547, 9.817], [-4.291, 4.545, 11.941], [-6.59, 3.156, 11.942], [-0.068, 4.708, 12.0], [-2.073, 2.861, 12.139], [-6.769, 4.837, 13.955], [-6.982, 1.518, 14.078], [-3.757, 1.666, 14.149], [-0.972, 1.772, 14.514], [-4.052, 4.874, 14.587], [-0.722, 4.86, 14.616], [-2.37, 0.105, 15.883], [-2.424, 3.384, 15.95], [-5.374, 3.208, 15.977], [-5.406, 0.216, 16.097], [-8.213, 3.214, 16.076], [-8.232, 0.237, 16.17], [-3.876, 1.743, 17.664], [-3.885, 4.812, 17.689], [-6.782, 4.804, 17.744], [-0.982, 1.747, 17.744], [-0.976, 4.813, 17.702], [-6.772, 1.749, 17.827], [-5.304, 0.176, 19.523], [-2.439, 0.18, 19.506], [-8.265, 0.172, 19.523], [-5.301, 3.29, 19.549], [-2.44, 3.287, 19.517], [-8.267, 3.296, 19.54], [-6.791, 4.831, 21.288], [-3.874, 4.828, 21.368], [-0.97, 4.824, 21.341], [-6.795, 1.725, 21.232], [-3.877, 1.729, 21.323], [-0.976, 1.735, 21.267], [-5.35, 0.201, 23.068], [-2.421, 0.204, 23.08], [-8.242, 0.205, 23.057], [-5.351, 3.265, 23.074], [-2.421, 3.264, 23.085], [-8.241, 3.265, 23.075], [-6.793, 4.83, 24.889], [-3.891, 4.827, 24.869], [-0.958, 4.833, 24.863], [-6.792, 1.728, 24.917], [-3.891, 1.729, 24.898], [-0.96, 1.727, 24.906], [-8.257, 3.292, 26.642], [-5.335, 3.294, 26.681], [-2.417, 3.297, 26.609], [-8.264, 0.177, 26.69], [-5.338, 0.17, 26.706], [-2.421, 0.17, 26.622], [-6.808, 4.812, 28.44], [-3.85, 4.817, 28.446], [-0.986, 4.821, 28.465], [-6.811, 1.744, 28.413], [-3.846, 1.738, 28.403], [-0.985, 1.732, 28.44]]}}, {"contact_face": "(103)", "contact_strains_percent": [-0.4, -3.7], "area_angstrom2": 81.0, "formula": "Al34Pd23Sb36Ti45", "electron_barrier_eV": 0.61, "hole_barrier_eV": 0.96, "interface_energy_J_per_m2": 0.5, "rough_electron_barriers_at_the_semiconductors_upper_and_lower_faces_from_the_field_in_its_middle_eV": [0.48, 0.73], "k_mesh": [4, 2, 1], "largest_force_eV_per_angstrom": 0.046, "relaxation_settled": true, "thickest_mixed_layer_angstrom": 2.2, "contact_atoms": 68, "contact_atoms_over_3.6_angstrom_from_the_semiconductors": 35, "structure_from_the_learned_potential": {"lattice_angstrom": [[0.0, 6.18, 0.0], [-13.11, 0.0, 0.0], [-6.149, 2.889, 37.998]], "species": ["Ti", "Ti", "Ti", "Ti", "Ti", "Pd", "Pd", "Pd", "Ti", "Pd", "Ti", "Ti", "Al", "Pd", "Pd", "Pd", "Ti", "Ti", "Ti", "Ti", "Ti", "Ti", "Ti", "Pd", "Pd", "Al", "Al", "Sb", "Al", "Sb", "Sb", "Sb", "Al", "Al", "Sb", "Sb", "Al", "Sb", "Sb", "Al", "Al", "Al", "Sb", "Al", "Al", "Al", "Sb", "Sb", "Sb", "Al", "Al", "Al", "Sb", "Sb", "Sb", "Al", "Al", "Al", "Sb", "Sb", "Sb", "Al", "Al", "Al", "Sb", "Sb", "Sb", "Al", "Al", "Al", "Sb", "Sb", "Sb", "Al", "Al", "Al", "Sb", "Sb", "Sb", "Al", "Al", "Sb", "Sb", "Al", "Sb", "Al", "Al", "Al", "Sb", "Sb", "Sb", "Sb", "Sb", "Sb", "Ti", "Ti", "Ti", "Ti", "Pd", "Ti", "Ti", "Pd", "Ti", "Ti", "Pd", "Ti", "Ti", "Ti", "Pd", "Pd", "Ti", "Ti", "Ti", "Pd", "Ti", "Ti", "Ti", "Ti", "Pd", "Pd", "Pd", "Pd", "Ti", "Ti", "Ti", "Ti", "Ti", "Ti", "Ti", "Ti", "Pd", "Pd", "Pd", "Pd", "Ti", "Ti", "Ti", "Ti"], "cartesian_positions_angstrom": [[-6.52, 1.643, -16.659], [-6.499, 4.743, -16.632], [-13.066, 0.114, -16.613], [-10.807, 4.754, -16.692], [-13.058, 3.207, -16.602], [-8.664, 0.184, -16.646], [-8.661, 3.131, -16.647], [-2.068, 1.672, -16.585], [-10.852, 1.664, -16.664], [-2.119, 4.751, -16.543], [-4.264, 3.126, -16.531], [-4.265, 0.164, -16.525], [-8.559, 4.741, -14.617], [-4.237, 4.725, -14.492], [-10.691, 0.071, -14.548], [-10.69, 3.248, -14.512], [-12.805, 4.746, -14.399], [-6.298, 3.176, -14.35], [-6.332, 0.103, -14.286], [-2.036, 0.148, -14.293], [-8.553, 1.671, -14.328], [-2.012, 3.316, -14.259], [-12.863, 1.647, -14.18], [-4.159, 1.76, -13.512], [-8.454, 3.532, -12.401], [-3.936, 5.72, -12.266], [-8.664, 6.015, -12.258], [-10.741, 1.718, -12.171], [-1.093, 5.228, -12.128], [-1.851, 1.782, -11.986], [-6.465, 1.604, -11.969], [-4.328, 4.621, -9.851], [-10.894, 3.097, -9.857], [-6.581, 3.169, -9.819], [-8.763, 4.713, -9.828], [0.011, 4.603, -9.798], [-2.153, 3.06, -9.636], [-6.538, 1.572, -7.668], [-10.925, 1.564, -7.671], [-4.4, 6.153, -7.653], [-13.089, 6.182, -7.636], [-8.727, 0.062, -7.603], [-2.197, 1.456, -7.568], [-10.925, 3.09, -5.463], [-6.555, 3.09, -5.463], [-2.185, 3.09, -5.463], [-13.11, 4.635, -5.463], [-8.74, 4.635, -5.463], [-4.37, 4.635, -5.463], [-8.74, 0.0, -3.278], [-4.37, 0.0, -3.278], [-13.11, 0.0, -3.278], [-10.925, 1.545, -3.278], [-6.555, 1.545, -3.278], [-2.185, 1.545, -3.278], [-6.555, 3.09, -1.092], [-2.185, 3.09, -1.092], [-10.925, 3.09, -1.092], [-8.74, 4.635, -1.092], [-4.37, 4.635, -1.092], [0.0, 4.635, -1.092], [-4.37, 0.0, 1.092], [-13.11, 0.0, 1.092], [-8.74, 0.0, 1.092], [-6.555, 1.545, 1.092], [-2.185, 1.545, 1.092], [-10.925, 1.545, 1.092], [-2.185, 3.09, 3.278], [-10.925, 3.09, 3.278], [-6.555, 3.09, 3.278], [-4.37, 4.635, 3.278], [0.0, 4.635, 3.278], [-8.74, 4.635, 3.278], [-13.11, 0.0, 5.463], [-8.74, 0.0, 5.463], [-4.37, 0.0, 5.463], [-2.185, 1.545, 5.463], [-10.925, 1.545, 5.463], [-6.555, 1.545, 5.463], [-2.145, 3.137, 7.59], [-10.959, 3.143, 7.59], [-8.728, 4.591, 7.629], [-4.39, 4.565, 7.605], [-6.571, 3.034, 7.654], [-13.11, 4.728, 7.73], [-8.743, 6.117, 9.771], [-4.44, 6.113, 9.714], [-0.017, 0.237, 9.879], [-10.785, 1.681, 9.858], [-2.361, 1.678, 9.85], [-6.585, 1.592, 9.908], [-13.076, 4.425, 11.722], [-4.448, 4.634, 12.02], [-8.579, 4.616, 12.144], [-2.097, 6.13, 12.16], [-8.578, 1.42, 12.177], [-4.458, 1.407, 12.124], [-10.884, 6.124, 12.202], [-6.5, 2.962, 12.259], [-10.806, 3.038, 12.315], [-2.196, 3.013, 12.332], [-13.04, 1.511, 12.486], [-6.414, 4.629, 14.381], [-12.917, 6.031, 14.478], [-1.971, 1.467, 14.526], [-6.327, 1.432, 14.492], [-12.898, 3.042, 14.551], [-4.189, 3.008, 14.399], [-8.514, 0.034, 14.574], [-8.49, 2.894, 14.552], [-10.712, 1.467, 14.543], [-4.09, 6.096, 14.458], [-10.582, 4.557, 14.624], [-1.948, 4.528, 14.662], [-1.876, 2.986, 16.806], [-8.444, 4.541, 16.819], [-1.883, 6.1, 16.806], [-8.434, 1.467, 16.81], [-10.613, 2.982, 16.876], [-4.031, 4.541, 16.714], [-10.592, 6.115, 16.859], [-4.041, 1.476, 16.717], [-6.203, 3.032, 16.732], [-12.742, 4.553, 16.837], [-6.199, 6.083, 16.766], [-12.766, 1.444, 16.8], [-4.004, 3.009, 19.021], [-10.534, 4.542, 19.134], [-4.005, 6.089, 19.019], [-10.522, 1.453, 19.164], [-12.697, 2.973, 19.088], [-6.154, 4.549, 19.084], [-12.696, 6.115, 19.096], [-6.148, 1.469, 19.062], [-8.294, 3.001, 19.128], [-1.758, 4.545, 19.081], [-8.292, 6.098, 19.124], [-1.761, 1.456, 19.085]]}, "structure_relaxed_in_r2scan": {"lattice_angstrom": [[0.0, 6.18, 0.0], [-13.11, 0.0, 0.0], [-6.001, 2.891, 38.049]], "species": ["Ti", "Ti", "Ti", "Ti", "Ti", "Pd", "Pd", "Pd", "Ti", "Pd", "Ti", "Ti", "Al", "Pd", "Pd", "Pd", "Ti", "Ti", "Ti", "Ti", "Ti", "Ti", "Ti", "Pd", "Pd", "Al", "Al", "Sb", "Al", "Sb", "Sb", "Sb", "Al", "Al", "Sb", "Sb", "Al", "Sb", "Sb", "Al", "Al", "Al", "Sb", "Al", "Al", "Al", "Sb", "Sb", "Sb", "Al", "Al", "Al", "Sb", "Sb", "Sb", "Al", "Al", "Al", "Sb", "Sb", "Sb", "Al", "Al", "Al", "Sb", "Sb", "Sb", "Al", "Al", "Al", "Sb", "Sb", "Sb", "Al", "Al", "Al", "Sb", "Sb", "Sb", "Al", "Al", "Sb", "Sb", "Al", "Sb", "Al", "Al", "Al", "Sb", "Sb", "Sb", "Sb", "Sb", "Sb", "Ti", "Ti", "Ti", "Ti", "Pd", "Ti", "Ti", "Pd", "Ti", "Ti", "Pd", "Ti", "Ti", "Ti", "Pd", "Pd", "Ti", "Ti", "Ti", "Pd", "Ti", "Ti", "Ti", "Ti", "Pd", "Pd", "Pd", "Pd", "Ti", "Ti", "Ti", "Ti", "Ti", "Ti", "Ti", "Ti", "Pd", "Pd", "Pd", "Pd", "Ti", "Ti", "Ti", "Ti"], "cartesian_positions_angstrom": [[-6.51, 1.655, -16.634], [-6.477, 4.753, -16.611], [-13.062, 0.126, -16.627], [-10.825, 4.758, -16.709], [-13.055, 3.208, -16.617], [-8.665, 0.167, -16.643], [-8.661, 3.166, -16.629], [-2.058, 1.669, -16.737], [-10.86, 1.675, -16.678], [-2.081, 4.763, -16.645], [-4.249, 3.122, -16.554], [-4.248, 0.185, -16.525], [-8.562, 4.764, -14.583], [-4.217, 4.734, -14.512], [-10.7, 0.08, -14.56], [-10.718, 3.242, -14.522], [-12.821, 4.762, -14.384], [-6.292, 3.219, -14.319], [-6.337, 0.104, -14.281], [-2.01, 0.14, -14.325], [-8.536, 1.685, -14.295], [-2.012, 3.305, -14.31], [-12.864, 1.649, -14.201], [-4.179, 1.7, -13.619], [-8.472, 3.566, -12.385], [-3.968, 5.712, -12.28], [-8.61, 6.015, -12.232], [-10.739, 1.695, -12.181], [-1.248, 5.066, -12.132], [-1.852, 1.834, -12.026], [-6.471, 1.601, -11.949], [-4.333, 4.624, -9.848], [-10.893, 3.074, -9.875], [-6.594, 3.185, -9.821], [-8.786, 4.713, -9.811], [0.013, 4.61, -9.824], [-2.15, 3.06, -9.658], [-6.54, 1.58, -7.66], [-10.935, 1.562, -7.659], [-4.398, 6.16, -7.659], [-13.096, 6.173, -7.654], [-8.73, 0.07, -7.611], [-2.198, 1.465, -7.568], [-10.925, 3.09, -5.463], [-6.555, 3.09, -5.463], [-2.185, 3.09, -5.463], [-13.11, 4.635, -5.463], [-8.74, 4.635, -5.463], [-4.37, 4.635, -5.463], [-8.74, 0.0, -3.278], [-4.37, 0.0, -3.278], [-13.11, 0.0, -3.278], [-10.925, 1.545, -3.278], [-6.555, 1.545, -3.278], [-2.185, 1.545, -3.278], [-6.555, 3.09, -1.092], [-2.185, 3.09, -1.092], [-10.925, 3.09, -1.092], [-8.74, 4.635, -1.092], [-4.37, 4.635, -1.092], [0.0, 4.635, -1.092], [-4.37, 0.0, 1.092], [-13.11, 0.0, 1.092], [-8.74, 0.0, 1.092], [-6.555, 1.545, 1.092], [-2.185, 1.545, 1.092], [-10.925, 1.545, 1.092], [-2.185, 3.09, 3.278], [-10.925, 3.09, 3.278], [-6.555, 3.09, 3.278], [-4.37, 4.635, 3.278], [0.0, 4.635, 3.278], [-8.74, 4.635, 3.278], [-13.11, 0.0, 5.463], [-8.74, 0.0, 5.463], [-4.37, 0.0, 5.463], [-2.185, 1.545, 5.463], [-10.925, 1.545, 5.463], [-6.555, 1.545, 5.463], [-2.141, 3.154, 7.59], [-10.985, 3.142, 7.616], [-8.742, 4.578, 7.609], [-4.397, 4.569, 7.586], [-6.575, 3.021, 7.68], [-13.12, 4.769, 7.751], [-8.778, 6.09, 9.751], [-4.414, 6.095, 9.71], [-0.086, 0.281, 9.963], [-10.801, 1.673, 9.872], [-2.414, 1.757, 9.856], [-6.599, 1.531, 9.9], [-13.178, 4.4, 11.679], [-4.503, 4.614, 11.997], [-8.645, 4.599, 12.068], [-2.203, 6.146, 12.159], [-8.672, 1.447, 12.145], [-4.497, 1.413, 12.056], [-10.965, 6.098, 12.219], [-6.564, 2.964, 12.24], [-10.9, 3.05, 12.326], [-2.28, 2.983, 12.339], [-13.086, 1.438, 12.543], [-6.415, 4.626, 14.344], [-12.954, 6.048, 14.518], [-1.965, 1.481, 14.667], [-6.344, 1.427, 14.451], [-12.925, 3.062, 14.543], [-4.186, 2.997, 14.374], [-8.525, 0.014, 14.493], [-8.523, 2.916, 14.516], [-10.734, 1.472, 14.556], [-4.098, 6.096, 14.404], [-10.617, 4.574, 14.588], [-1.956, 4.536, 14.738], [-1.845, 3.004, 16.873], [-8.407, 4.559, 16.795], [-1.85, 6.102, 16.872], [-8.414, 1.472, 16.774], [-10.576, 3.0, 16.87], [-4.028, 4.548, 16.766], [-10.569, 6.118, 16.865], [-4.034, 1.475, 16.733], [-6.193, 3.028, 16.701], [-12.716, 4.56, 16.859], [-6.175, 6.097, 16.743], [-12.738, 1.462, 16.834], [-3.911, 3.012, 19.066], [-10.438, 4.549, 19.153], [-3.918, 6.105, 19.063], [-10.412, 1.467, 19.205], [-12.606, 2.989, 19.145], [-6.058, 4.556, 19.065], [-12.601, 6.115, 19.144], [-6.063, 1.475, 19.077], [-8.213, 3.015, 19.084], [-1.671, 4.557, 19.134], [-8.214, 6.108, 19.082], [-1.675, 1.46, 19.134]]}}], "notes_on_the_results": {"notes": ["in 1 of its 3 cells the two crystals have mixed, so the interface isn't abrupt: the barrier there is that of the mixed layer found, and not of the contact's own crystal and face, and the interface energy includes the heat of that reaction, as far as this thin cell and short search let it go", "the search could add or remove atoms at the chemical potentials given, as if from a reservoir, and the interface energy includes what that gained; had the two crystals been their only source, with pure elements left over, the same cells would give 0.92 J/m², or less if those elements reacted in turn"]}, "run_times": ["structure search with the learned potential PET-MAD, 3 runs (120 to 162 atoms): 670 to 910 s each on 16 vCPUs (AMD EPYC).", "r²SCAN relaxation in our DFT code, 3 runs (120 to 162 atoms): 99 to 579 s each on 16 vCPUs (AMD EPYC).", "r²SCAN single point in our DFT code (162 atoms): 748 s on 16 vCPUs (AMD EPYC).", "r²SCAN single point in our DFT code, 2 runs (120 to 138 atoms): 116 to 160 s each on 16 vCPUs (AMD EPYC, Intel Xeon)."]}